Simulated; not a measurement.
{"formula": "SnSb2Te4", "space_group": "R-3m", "property": "surface energy and band edges", "of": {"face": "(1 0 -1 4)", "termination": "half a plane of Sn, with Te at 0.54 Å beneath it as cut"}, "method": {"name": "r²SCAN+rVV10 on a slab, with HSE06 for the band edges that are marked so", "program": "dft", "known_error": "In our tests on ten faces, ionisation energies were on average 0.4 eV off in HSE06 and 0.8 in r²SCAN, and up to 1.1 and 1.7 too low (MgO), and seven faces' affinities 0.3 and 0.4 eV off on average, and up to 0.9 and 1.2; the surface energy is untested."}, "notes": ["Layers, chains or molecules can stay where the learned potential left them, with forces under the limit, so the outer atoms' moves are unsure.", "The cut leaves half of one plane on each side, and a face that ends in a whole plane can have very different values.", "The cut breaks 6.2 Sb–Te (3.00 to 3.19 Å) and 4.7 Sn–Te (3.13 Å) bonds per nm², for the two new faces together.", "The slab is bare and stoichiometric. A learned potential (PET-OMat) chose its cut and starting positions, from which r²SCAN+rVV10 relaxed it, with its middle held. A reconstruction may have been missed.", "The remaining notes are on the crystal's structure and ground state.", "Without spin–orbit coupling, a narrow gap in r²SCAN+rVV10 of a compound of Sb, Te, Hg or Tl can be too wide as well as too narrow.", "With spin–orbit coupling a gap in r²SCAN+rVV10 is usually too narrow, so it needn't be nearer the real one than the gap without."], "caution": "Some of these results are doubtful; see the notes after them.", "structure": {"cell": {"a": 4.337, "c": 41.917}, "sites": [["Sn", "3a", 0, 0, 0], ["Sb", "6c", 0, 0, 0.4254], ["Te", "6c", 0, 0, 0.1317], ["Te", "6c", 0, 0, 0.2884]], "relaxed_in": "r²SCAN+rVV10", "starting_structure": "a calculated one from the Materials Project", "slab": {"atoms": 84, "thickness_A": 21.2, "surface_cell": {"a": 8.67, "b": 14.84, "gamma": 90.0}}}, "values": {"surface_energy_J_per_m2": 0.37, "ionisation_energy_eV": 4.48, "electron_affinity_eV": 4.14, "ionisation_energy_hse06_eV": 4.53, "electron_affinity_hse06_eV": 4.08, "gap_at_face_eV": 0.34, "tensile_surface_stress_averaged_over_directions_N_per_m": -0.1, "outer_atoms_move_out_from_slab_middle_A": {"Sn": -0.14}}, "ground_state": {"method": "r²SCAN+rVV10", "program": "dft", "energy_above_hull_meV_per_atom": 1, "magnetic_order": "none"}, "notes_on_the_results": {"notes": ["The values leave out spin–orbit coupling, which takes the crystal's gap from 0.34 to 0.00 eV, and can move both band edges. If it inverts the bands, the real face may have states that cross the gap.", "Another cut of this face gives 0.39 J/m²."]}, "run_times": {"this_property": ["The learned potential PET-OMat, first guess at the structure, which DFT may not use (7 atoms): 9 s on 4 vCPUs (AMD EPYC).", "The learned potential PET-OMat, screening and relaxations of candidate slabs, 3 runs (at most 128 atoms): from 46 s (1 face) to 1.9 min (15 faces) on 16 vCPUs, summing to 3.8 min.", "r²SCAN+rVV10 relaxation in a fixed cell (7 atoms, 36 k-points, cell with vacuum, 4 steps): 6 s on 4 vCPUs (AMD EPYC 9R45).", "r²SCAN+rVV10 relaxation in a fixed cell, 7 runs (cell with vacuum): from 8 s (14 atoms, 36 k-points, 4 steps) to 2.4 min (84 atoms, 6 k-points, 6 steps) on 16 vCPUs (AMD EPYC), summing to 8.7 min.", "r²SCAN+rVV10 single point, 6 runs: from 7 s (7 atoms, 49 k-points, cell with vacuum) to 24 s (28 atoms, 4 k-points, cell with vacuum) on 4 vCPUs, summing to 84 s.", "r²SCAN+rVV10 single point, 10 runs: from 12 s (28 atoms, 8 k-points, cell with vacuum) to 1.9 min (84 atoms, 8 k-points, cell with vacuum) on 16 vCPUs (AMD EPYC), summing to 6.6 min.", "r²SCAN+rVV10 single point with band energies, 4 runs (cell with vacuum): from 10 s (14 atoms, 49 k-points, bands at 16 k-points) to 4.1 min (84 atoms, 8 k-points, bands at 14 k-points) on 16 vCPUs (AMD EPYC), summing to 6.4 min.", "r²SCAN+rVV10 single point with band energies (7 atoms, 100 k-points, bands at 1 k-point): 8 s on 4 vCPUs (AMD EPYC).", "HSE06 single point with band energies (7 atoms, 100 k-points, bands at 7 k-points): 59 s on 16 vCPUs (Intel Xeon Platinum 8375C).", "HSE06 single point, 3 runs (cell with vacuum): from 26 s (7 atoms, 16 k-points) to 2.7 h (28 atoms, 8 k-points) on 16 vCPUs (AMD EPYC), summing to 3.0 h.", "HSE06 single point (56 atoms, 4 k-points, cell with vacuum): 1.8 h on 32 vCPUs (Intel Xeon).", "Together these used 114 vCPU-hours.", "These runs were for 4 cuts of its faces together."]}}